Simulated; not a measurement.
{"formula": "CaNiP2O7", "space_group": "P-1", "property": "orbital make-up of the electronic states", "method": {"name": "r²SCAN+U (U = 2.4 eV on Ni), with Löwdin's projections of the states", "program": "our DFT code", "known_error": "In our tests on eleven compounds of Cr to Ni, VASP's U, which acts on other orbitals than our DFT code's, gave the d states 1 to 9 points more of the valence edge, in one made the lowest empty state another band's, and moved the d states' centre up by up to 0.4 eV and the anion's p down by up to 0.6 in the five where those were compared, while another choice of orbitals often changes a share by 10 to 60% of itself."}, "notes": ["Our DFT code projects the states on free atoms' orbitals, made orthogonal by Löwdin's method, and our own script averages over energy, so counts and shares are approximate.", "A shell's centre is the mean energy of the middle 80% of its filled states, over all its element's atoms, and its marks are the means around their 10% and 90% points. Its count includes its share of the bonds, so a formally empty shell has one too.", "What a shell has below the lowest energy that is counted, as in the 2s bands of N, O and F, is left out, so its count can be short.", "Energies are from the valence-band top, and states are counted down to −12 eV. A shell may have gaps between its marks, so its centre is a mean and needn't be a level. Weight in a distant band can pull a mark far out, and the centre too.", "The U lowers the filled states of the shell that it acts on and raises the empty ones, so these figures depend on its size.", "The shares of the highest filled and the lowest empty state are means over any states that are degenerate with them. Those within 0.3 eV can differ, since a flatter band nearby can outweigh that state.", "The rest of the states lies in shells that aren't named, such as most elements' outer s, or in no orbital, as between the atoms. Most metals' empty p shells aren't projected on, so their neighbours' counts and shares take in part of that weight.", "The empty d shell of Ca is projected on for the shares, and not for the counts.", "The d shell of Ca is wide enough to take in part of the neighbours' states, so its weight in the filled states can be too high.", "The remaining notes are on the crystal's structure and ground state.", "In our tests on oxides of divalent Mn or Ni, the gap in r²SCAN with a U was mostly too narrow, by up to 1.8 eV.", "r²SCAN+U can choose the wrong magnetic order, or give one to a crystal that really has none."], "caution": "The crystal's structure or ground state is in some doubt; see the notes after the results.", "structure": {"cell": {"a": 6.498, "b": 6.474, "c": 6.453, "alpha": 80.73, "beta": 83.99, "gamma": 68.14}, "sites": [["Ca", "2i", 0.2562, 0.2799, 0.4102], ["Ni", "2i", 0.2179, 0.9071, 0.8596], ["P", "2i", 0.2396, 0.7896, 0.3663], ["P", "2i", 0.3409, 0.3603, 0.8889], ["O", "2i", 0.1259, 0.9612, 0.1814], ["O", "2i", 0.1092, 0.6504, 0.473], ["O", "2i", 0.1884, 0.596, 0.9135], ["O", "2i", 0.25, 0.2212, 0.783], ["O", "2i", 0.3156, 0.8988, 0.5229], ["O", "2i", 0.4522, 0.2296, 0.0914], ["O", "2i", 0.459, 0.6075, 0.2756]], "relaxed_in": "r²SCAN+U (U = 2.4 eV on Ni)", "starting_structure": "a calculated one from the Materials Project"}, "values": {"filled_shells": {"Ni 3d": {"electrons_per_atom": 8.2, "centre_eV": -2.35, "lower_mark_eV": -4.9, "upper_mark_eV": -0.8}, "P 3p": {"electrons_per_atom": 1.1, "centre_eV": -5.49, "lower_mark_eV": -8.9, "upper_mark_eV": -2.4}, "O 2p": {"electrons_per_atom": 5.1, "centre_eV": -3.16, "lower_mark_eV": -6.8, "upper_mark_eV": -0.8}}, "shares_within_0.3_eV_of_the_valence_band_top_percent": {"O 2p": 85, "Ni 3d": 13, "Ca 3d": 1, "the rest": 1}, "shares_within_0.3_eV_of_the_conduction_band_bottom_percent": {"Ni 3d": 87, "O 2p": 7, "P 3p": 2, "the rest": 4}, "shares_of_the_highest_filled_state_percent": {"O 2p": 85, "Ni 3d": 13, "the rest": 1}, "shares_of_the_lowest_empty_state_percent": {"Ni 3d": 87, "O 2p": 7, "P 3p": 2, "the rest": 5}}, "ground_state": {"method": "r²SCAN+U", "program": "our DFT code", "energy_above_hull_meV_per_atom": 6, "magnetic_order": "antiferromagnetic"}, "notes_on_the_results": {"notes": ["The remaining notes are on the crystal's structure and ground state.", "The crystal's relaxation moved far from the starting structure."]}, "run_times": {"this_property": ["Our DFT code, r²SCAN+U single point with density of states, 2 runs (44 atoms, 36 k-points, 378-point k-mesh for the density of states, spin-polarised): 4.8 to 5.5 min each on 16 vCPUs (AMD EPYC).", "Of these, the runs added for the analysis of the shells (methods run: r²SCAN+U) used 88 vCPU-minutes.", "Of these, the runs added for the analysis of the band edges (methods run: r²SCAN+U) used 77 vCPU-minutes.", "A calculation may also rest on runs that weren't added for it."]}}